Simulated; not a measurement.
{"formula": "AgIn2AsS2", "space_group": "I-4m2", "property": "Seebeck coefficient against doping and temperature", "of": {"carriers": "electrons"}, "method": {"name": "Boltzmann equation at a constant relaxation time, on HSE06's bands with spin–orbit coupling, as our own script fitted them to its levels and r²SCAN's", "program": "The DFT code and BoltzTraP2 26.3.1", "known_error": "In our tests on 16 doped crystals with gaps under 1 eV in r²SCAN, it missed 66 measured coefficients by 20 μV/K in the median, and nine in ten by under 70. Our checks add no k-points between the lines that a note describes, so a value can occasionally be off by several times what they show, above all where many bands cross near an edge, as in a supercell."}, "notes": ["Each mass is that of one parabolic band with as many electrons and the same conductivity or Seebeck coefficient. Those are of the electrons alone, and count the undoped crystal's own among them.", "The values without an axis are for grains of all orientations side by side.", "While one sign of carrier conducts, the coefficient depends on how the relaxation time changes with energy, and not on its length. The second set of values has scattering in proportion to the density of states, which in doped crystals missed measurements by more, nearly always falling short, and sometimes had the wrong sign.", "The highest power factor is sought among the dopings of 10¹⁷ to 10²¹ per cm³ that give the coefficient the carriers' own sign, and leave the Fermi level within 0.5 eV of the gap.", "Doping only moves the Fermi level in the static crystal's bands, which is crude at 10²¹ per cm³. Phonon drag and polarons are left out, and whether the crystal can be so doped or so heated isn't calculated.", "The remaining notes are on the crystal's structure and ground state.", "r²SCAN+rVV10 puts Cu's and Ag's filled d levels too high, so such a compound's gap is typically 0.6 to 1.1 eV too narrow, and can close."], "caution": "Some of these results are doubtful; see the notes after them.", "values": {"net_doping_per_cm3": [1e+18, 1e+19, 1e+20, 1e+21], "seebeck_coefficient_microvolt_per_K": {"300 K": [-208, -71, -22, null], "600 K": [-300, -131, -45, null], "900 K": [-348, -180, -67, null]}, "seebeck_coefficient_with_scattering_by_density_of_states_microvolt_per_K": {"300 K": [-158, -34, -2, null], "600 K": [-239, -75, -5, null], "900 K": [-288, -113, -11, null]}, "seebeck_coefficient_by_axis_microvolt_per_K": {"a": {"300 K": [-208, -70, -22, null], "600 K": [-300, -131, -45, null], "900 K": [-347, -180, -67, null]}, "c": {"300 K": [-209, -71, -22, null], "600 K": [-301, -132, -44, null], "900 K": [-351, -181, -66, null]}}, "conductivity_over_relaxation_time_1e18_per_ohm_m_s": {"300 K": [0.25, 2.1, 12, null], "600 K": [0.22, 1.9, 12, null], "900 K": [0.2, 1.8, 12, null]}, "conductivity_over_relaxation_time_by_axis_1e18_per_ohm_m_s": {"a": {"300 K": [0.26, 2.2, 13, null], "600 K": [0.23, 2.1, 13, null], "900 K": [0.22, 1.9, 13, null]}, "c": {"300 K": [0.22, 1.8, 11, null], "600 K": [0.19, 1.7, 11, null], "900 K": [0.18, 1.6, 11, null]}}, "undoped_seebeck_coefficient_microvolt_per_K": {"600 K": -447, "900 K": -297}, "undoped_seebeck_coefficient_with_scattering_by_density_of_states_microvolt_per_K": {"600 K": -642, "900 K": -418}, "undoped_seebeck_coefficient_by_axis_microvolt_per_K": {"a": {"600 K": -432, "900 K": -284}, "c": {"600 K": -483, "900 K": -330}}, "undoped_conductivity_over_relaxation_time_1e18_per_ohm_m_s": {"600 K": 0.0021, "900 K": 0.049}, "undoped_conductivity_over_relaxation_time_by_axis_1e18_per_ohm_m_s": {"a": {"600 K": 0.0022, "900 K": 0.052}, "c": {"600 K": 0.0018, "900 K": 0.042}}, "undoped_carriers_of_each_sign_per_cm3": {"600 K": 7900000000000000.0, "900 K": 2.1e+17}, "fermi_level_above_the_conduction_band_bottom_eV": {"300 K": [0.01, 0.14, 0.49, null], "600 K": [-0.04, 0.12, 0.48, null], "900 K": [-0.12, 0.09, 0.47, null]}, "conductivity_mass_in_electron_masses": {"300 K": [0.11, 0.14, 0.23, null], "600 K": [0.13, 0.14, 0.23, null], "900 K": [0.14, 0.16, 0.24, null]}, "seebeck_mass_in_electron_masses": {"300 K": [0.1, 0.11, 0.16, null], "600 K": [0.11, 0.12, 0.16, null], "900 K": [0.12, 0.12, 0.16, null]}, "highest_power_factor_over_relaxation_time_1e10_W_per_m_K2_s": {"300 K": 1.2, "600 K": 3.4, "900 K": 6.1}, "doping_at_that_power_factor_per_cm3": {"300 K": 3e+18, "600 K": 1e+19, "900 K": 2e+19}, "seebeck_coefficient_at_that_power_factor_microvolt_per_K": {"300 K": -135, "600 K": -134, "900 K": -130}, "gap_of_these_bands_eV": 0.77}, "structure": {"cell": {"a": 4.153, "c": 17.762}, "sites": [["Ag", "2a", 0, 0, 0], ["In", "4e", 0, 0, 0.3378], ["As", "2c", 0, 0.5, 0.25], ["S", "4f", 0, 0.5, 0.5826]], "relaxed_in": "r²SCAN+rVV10", "starting_structure": "a calculated one, made by putting other elements into a structure from the Materials Project or the Crystallography Open Database and relaxing it with the learned potential PET-OMat"}, "ground_state": {"method": "r²SCAN+rVV10", "program": "dft", "energy_above_hull_meV_per_atom": 54, "magnetic_order": "none"}, "notes_on_the_results": {"notes": ["The bands are r²SCAN's, corrected by a fit to HSE06's own levels at 42 k-points. Near the edges the fit misses a point that is left out of it by about 6 meV, on average.", "The bands have a gap of 0.77 eV, against a gap of 0.26 eV in r²SCAN with spin–orbit coupling.", "Within 0.3 eV of their bottom, the conduction bands have minima at Γ (one valley).", "The sums count the calculated bands' states within 1.2 eV of the band edges, with BoltzTraP2's limit on the Fermi function's argument (fd._FD_XMAX) set to 60. For the second set, our script finds the mean squared velocity at each energy in bins of 0.005 meV, on up to eight randomly shifted k-meshes.", "BoltzTraP2 interpolated the bands from 373 k-points that symmetry leaves distinct, and misses further points near the edges by about 1 meV. The crystal's lattice planes lie up to 8.9 Å apart, so each k-point near a band edge was put on a line of 12 across the zone, at right angles to those planes. As a check, the sums were repeated with lines of half as many, and with a Fourier series that is smoother from one line to the next, each time with other random shifts. That changes the given tables of Seebeck coefficients and conductivities by 1% or less, with a coefficient's size taken as at least 86 μV/K and at most 500.", "The undoped crystal's own electrons and holes change the coefficient by 10 μV/K or more up to 10¹⁸ per cm³ at 900 K, and the second set's often at heavier doping and lower temperature too. Those values hang on the gap, and on giving electrons and holes the same relaxation time.", "The undoped values hang on the gap, and the coefficient above all on the assumption that electrons and holes have the same relaxation time. At 600 K they hold only for a perfect crystal, since a real one's defects can outnumber so few carriers. At 300 K so few carriers cross the gap that they aren't given.", "A null Seebeck coefficient at one doping is where the Fermi level would lie over 0.5 eV beyond the gap, which wasn't calculated."]}, "run_times": {"this_property": ["r²SCAN single point, 2 runs (6 atoms): 6 s (64 k-points) and 10 s (243 k-points) on 4 vCPUs (Intel Xeon).", "r²SCAN single point with band energies, 3 runs (6 atoms, 144 k-points): from 9 s (bands at 3 k-points) to 32 s (bands at 87 k-points) on 4 vCPUs, summing to 57 s.", "r²SCAN+SOC single point with band energies, 5 runs (6 atoms, 147 k-points): from 13 s (bands at 30 k-points) to 75 s (bands at 117 k-points) on 16 vCPUs, summing to 2.8 min.", "r²SCAN+SOC single point with band energies, 3 runs (6 atoms, 147 k-points): from 19 s (bands at 4 k-points) to 26 s (bands at 15 k-points) on 4 vCPUs (AMD EPYC), summing to 70 s.", "Gaussian-process model of a hybrid's correction to the bands, 3 runs: 1 to 2 s each on 4 vCPUs (AMD EPYC), summing to 4 s.", "HSE06+SOC single point with band energies, 2 runs (6 atoms, 75 k-points, light settings): 2.0 min (bands at 12 k-points) and 2.2 min (bands at 18 k-points) on 16 vCPUs (AMD EPYC).", "BoltzTraP2, band interpolation and Boltzmann transport, 3 runs (6 atoms, 10 bands): from 18 s (373 irreducible k-points) to 34 s (298 irreducible k-points) on 4 vCPUs (AMD EPYC), summing to 85 s.", "BoltzTraP2, band interpolation and search for valleys (6 atoms, 10 bands, 146 irreducible k-points): 17 s on 4 vCPUs (AMD EPYC).", "Together these used 2.1 vCPU-hours."]}}